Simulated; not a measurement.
{"material": "amorphous Fe₅₆B₃₅Ga₉", "nominal_atomic_percent": {"B": 35.0, "Fe": 56.0, "Ga": 9.0}, "how_its_cells_were_made": "The learned potential PET-OMat-S 1.0 cooled 4 melts of about 100 atoms (starting temperature 2500 to 2700 K) at 70 to 75 K/ps, with its pressure corrected to DFT's, to 45% of their starting temperature, and then to 300 K in a few ps. VASP, in r²SCAN at one k-point, with collinear spin from a ferromagnetic start, then relaxed each glass's atoms and volume at 0 K. So fast a quench leaves more disorder than a real glass has, and the composition may really crystallise or unmix.", "cell": "Number 4 of 4. One cell's values scatter about the glass's.", "atoms_in_the_cell": {"B": 35, "Fe": 56, "Ga": 9}, "structure": {"method": "A learned potential's quench, relaxed in r²SCAN by VASP.", "cubic_cell_side_angstrom": 9.897, "positions_angstrom": {"B": [[0.5, 8.53, 1.59], [8.48, 6.1, 3.18], [5.67, 1.94, 1.78], [5.91, 8.8, 1.76], [1.45, 3.58, 2.48], [7.25, 3.58, 9.23], [2.07, 0.76, 8.61], [1.39, 7.45, 2.62], [8.64, 5.78, 7.88], [4.41, 3.24, 5.38], [3.82, 7.77, 9.65], [2.63, 7.31, 8.52], [5.37, 3.59, 2.4], [7.13, 8.51, 3.14], [7.73, 6.54, 0.38], [4.07, 2.5, 1.85], [4.01, 4.06, 6.84], [5.44, 6.1, 4.21], [5.03, 0.22, 4.43], [1.38, 4.23, 4.23], [3.57, 9.25, 3.85], [0.33, 8.25, 9.82], [6.18, 4.85, 1.36], [1.16, 4.73, 9.45], [7.93, 5.24, 1.65], [4.52, 6.98, 5.51], [4.47, 9.16, 0.53], [8.23, 1.09, 0.55], [7.75, 9.62, 9.2], [5.21, 1.45, 8.51], [5.07, 4.29, 4.15], [4.73, 4.79, 8.2], [1.77, 1.75, 0.04], [0.86, 4.74, 1.23], [8.79, 2.66, 9.44]], "Fe": [[2.66, 5.08, 8.1], [3.29, 5.22, 5.15], [4.58, 6.98, 7.67], [4.43, 5.51, 2.46], [5.67, 2.18, 4.02], [9.0, 4.76, 9.77], [5.88, 3.24, 7.49], [0.0, 0.55, 9.27], [3.19, 1.27, 4.49], [0.9, 2.17, 3.97], [9.5, 4.37, 2.83], [4.45, 0.36, 2.34], [9.15, 0.45, 4.72], [4.81, 1.3, 6.37], [9.61, 6.6, 1.48], [2.07, 5.54, 2.73], [6.89, 4.71, 3.4], [8.49, 7.71, 8.76], [2.0, 0.9, 6.6], [2.32, 3.14, 5.94], [5.28, 3.41, 0.1], [6.18, 9.58, 7.64], [3.37, 2.51, 8.19], [0.45, 6.29, 4.33], [4.53, 5.81, 0.1], [6.57, 6.84, 2.03], [3.86, 9.45, 8.28], [2.22, 9.3, 0.48], [8.16, 8.78, 1.12], [6.7, 5.45, 8.71], [7.46, 3.01, 1.36], [7.35, 1.63, 8.58], [8.36, 3.78, 7.54], [3.28, 3.43, 3.45], [5.22, 8.1, 3.74], [9.3, 7.27, 6.32], [0.65, 6.48, 8.5], [6.9, 9.33, 5.16], [0.85, 2.97, 8.41], [5.7, 5.22, 6.07], [2.32, 7.06, 6.5], [6.08, 7.91, 9.6], [1.79, 9.42, 2.99], [0.25, 2.69, 1.0], [3.9, 8.96, 5.88], [2.13, 6.47, 0.51], [9.17, 8.24, 3.4], [3.67, 7.75, 1.92], [2.21, 1.64, 2.05], [7.07, 0.58, 2.64], [7.35, 7.0, 4.56], [6.13, 0.51, 0.33], [1.15, 8.81, 7.87], [2.85, 7.36, 4.13], [3.82, 1.29, 0.21], [2.73, 3.76, 0.6]], "Ga": [[8.21, 2.57, 3.75], [9.83, 2.33, 6.2], [9.64, 0.69, 2.27], [7.28, 1.78, 6.08], [1.1, 8.81, 5.28], [6.85, 7.32, 6.92], [0.76, 4.99, 6.48], [8.76, 9.69, 7.12], [8.25, 4.91, 5.41]]}}, "density": {"method": "The volume that VASP's r²SCAN gave after the learned potential's quench.", "known_error": "Against 31 measured amorphous metals it was 3% high on average, and its root-mean-square error in a change was 9%.", "g_per_cm3": 7.08}}